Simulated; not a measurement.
{"formula": "RbPu(AsO4)2", "space_group": "P-1", "property": "effective masses", "method": {"name": "r²SCAN without spin–orbit coupling or phonons, as the bare bands' conductivity masses, averaged over each edge's carriers at 300 K", "program": "The DFT code and BoltzTraP2 26.3.1"}, "notes": ["A carrier's mass is the harmonic mean over directions.", "The distance to the next band is the least at one k-point, among the states within 0.1 eV of the edge.", "The moments are held in their order, which a real crystal may have lost at 300 K. Another order, even of nearly the same energy, can halve or double a heavy mass.", "Values are capped at 50 mₑ. A heavier mass is only rough, and the interpolation's noise can make it far too light.", "In reality an actinide's 5f bands are much changed by spin–orbit coupling and by correlation, which are left out, so the figures for any edge that is made of them are only a rough guide.", "The remaining notes are on the crystal's structure and ground state.", "A partly filled 5f shell has several states in r²SCAN, and a calculation can end in one that is up to 0.1 eV per atom above the lowest, with another gap and another ranking of the magnetic orders. An order of the 5f electrons can distort a crystal far more here than it really does: in our tests it strained a cubic one by 3.5%.", "r²SCAN puts the filled 5f levels of plutonium too high and the empty ones too low, so the real gap may be much wider than r²SCAN's, as it was by 1.5 to 2 eV in our tests of three dioxides.", "r²SCAN can choose the wrong magnetic order, or give one to a crystal that really has none."], "caution": "Some of these results are doubtful; see the notes after them.", "structure": {"cell": {"a": 5.205, "b": 5.471, "c": 9.05, "alpha": 73.45, "beta": 76.34, "gamma": 62.73}, "sites": [["Rb", "1a", 0, 0, 0], ["Pu", "1h", 0.5, 0.5, 0.5], ["As", "2i", 0.2022, 0.22, 0.2928], ["O", "2i", 0.1666, 0.5855, 0.6956], ["O", "2i", 0.2424, 0.8773, 0.3536], ["O", "2i", 0.3098, 0.2822, 0.438], ["O", "2i", 0.3631, 0.2815, 0.1178]], "relaxed_in": "r²SCAN", "starting_structure": "a calculated one from the Alexandria database"}, "values": {"electron_mass_mₑ": "over 50", "electron_masses_by_direction_mₑ": {"along b": 25, "at 9° from the normal to the ab plane": "over 50", "at 2° from the normal to the bc plane": "over 50"}, "electron_density_of_states_mass_mₑ": 19, "effective_density_of_conduction_states_at_300_K_per_cm3": 2.1e+21, "distance_to_the_next_conduction_band_of_its_spin_eV": 0.32, "hole_mass_mₑ": 17, "hole_masses_by_direction_mₑ": {"at 2° from b": 6.2, "at 7° from the normal to the ab plane": "over 50", "at 13° from the normal to the bc plane": "over 50"}, "hole_density_of_states_mass_mₑ": 11, "effective_density_of_valence_states_at_300_K_per_cm3": 9.7e+20, "distance_to_the_next_valence_band_of_its_spin_eV": 0.04}, "ground_state": {"method": "r²SCAN", "program": "dft", "energy_above_hull_meV_per_atom": 42, "magnetic_order": "antiferromagnetic", "kind_of_order_is_decided_in_this_method": false}, "notes_on_the_results": {"notes": ["Electrons: 25.4 mₑ along b, 1800 at 9° from the normal to the ab plane and 8700 at 2° from the normal to the bc plane, with a harmonic mean of 75. Their density-of-states mass, with all bands and valleys, is 18.9 mₑ. At the edge's own wavevector, the next band of its spin lies 0.34 eV higher. Among the states within 0.1 eV of the edge, that vertical distance falls to about 0.32 eV.", "Holes: 6.16 mₑ at 2° from b, 77 at 7° from the normal to the ab plane and 200 at 13° from the normal to the bc plane, with a harmonic mean of 16.6. Their density-of-states mass, with all bands and valleys, is 11.4 mₑ. At the edge's own wavevector, the next band of its spin lies 0.13 eV lower. Among the states within 0.1 eV of the edge, that vertical distance falls to about 0.04 eV.", "The gap of these bands, 1.34 eV, is well under HSE06's, 2.69, so their edges may be other states than the real ones, or have other shapes.", "The magnetic cell is twice as large as the crystal's primitive cell. That folds the bands, so the next band can be the same one, brought from another wavevector.", "The remaining notes are on the crystal's structure and ground state.", "The crystal's relaxation began in space group R-3m with 12 atoms in the primitive cell, and didn't keep that symmetry.", "The ground state's moments on plutonium are the spins alone, without the orbital moments that spin–orbit coupling brings. The real moments on plutonium, and their order, may be quite different, or they may vanish.", "The magnetic order is undecided, since the states that were compared may fill their orbitals differently."], "on_the_method": {"known_error": "We have no test on magnets or on bands as narrow as its electrons' and holes', whose masses depend strongly on the functional, and whose real carriers often hop as small polarons."}}, "run_times": {"this_property": ["r²SCAN single point with band energies, 4 runs (24 atoms, 96 k-points, spin-polarised): from 3.0 min (bands at 68 k-points) to 6.3 min (bands at 320 k-points) on 16 vCPUs (Intel Xeon), summing to 17 min.", "BoltzTraP2, band interpolation and Boltzmann transport (24 atoms, 22 bands, 163 irreducible k-points): 4 s on 4 vCPUs (AMD EPYC).", "Together these used 4.6 vCPU-hours."]}}